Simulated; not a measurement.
{"formula": "MnPd7As2", "space_group": "I4/mmm", "property": "Bader charges", "method": {"name": "r²SCAN, with Bader's analysis of the density", "program": "our DFT code", "known_error": "In our tests on over 100 crystals, our DFT code's and VASP's mean charges of an element differed by 0.01 e in the median, and by about 0.3 e at most, in perchlorates, where our DFT code's match a calculation with all the electrons."}, "notes": ["Sites are numbered by element in the order of the structure's list, and are given only where an element's atoms differ by 0.05 e or more.", "A Bader charge is not an oxidation state: in a salt it's usually smaller, and in an alloy it also counts how the atoms share the space.", "Our own script averages the atoms' charges, and gives any maximum of the density on a bond between two like atoms of a non-metal or metalloid to those atoms.", "Electrons between the atoms, as in an electride, count as an atom's unless the density has a maximum there.", "The remaining notes are on the crystal's structure and ground state.", "r²SCAN can give a metal moments that are too large, or that the real one lacks, and can choose the wrong order."], "values": {"mean_charges_e": {"Mn": 0.97, "Pd": -0.19, "As": 0.16}, "charges_of_unlike_sites_e": {"Pd1": -0.35, "Pd2": -0.03, "Pd3": -0.22}, "mean_basin_volumes_Å3": {"Mn": 11.3, "Pd": 17.0, "As": 14.7}}, "structure": {"cell": {"a": 3.989, "c": 20.085}, "sites": [["Mn", "2a", 0, 0, 0], ["Pd", "2b", 0, 0, 0.5], ["Pd", "4d", 0, 0.5, 0.25], ["Pd", "8g", 0, 0.5, 0.0971], ["As", "4e", 0, 0, 0.3301]], "relaxed_in": "r²SCAN", "starting_structure": "a calculated one from the Alexandria database"}, "ground_state": {"method": "r²SCAN", "program": "our DFT code", "energy_above_hull_meV_per_atom": 19, "magnetic_order": "ferromagnetic"}, "run_times": {"this_property": ["Our DFT code, r²SCAN single point with Bader charges (10 atoms, 784 k-points, spin-polarised): 32 s on 16 vCPUs (AMD EPYC)."]}}